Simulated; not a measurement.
{"formula": "Pb3Bi(PO4)3", "space_group": "Cc", "property": "the gap and the moments in a hybrid functional", "method": {"name": "a hybrid functional, starting from the crystal as relaxed in r²SCAN", "program": "dft", "settings": {"hybrid": "PBE0"}, "run_in": "PBE0", "as_run": ["The DFT code calculated the crystal as relaxed in r²SCAN, with no atom moved, in PBE0, which has 25% exact exchange at every range, with the rest of exchange and correlation from PBE."], "in_general": "Bands and any moments are made self-consistent in the hybrid from the ground state's magnetic order, with atoms held and without spin–orbit coupling. The less a crystal screens, the more exact exchange it needs. In our tests against 125 nonmagnetic solids' measured gaps, HSE06 was mostly nearer where PBE0 gave under 5 eV, which averaged 0.5 too wide. PBE0 was nearer above. Beyond 6.5 eV both fell short. The DFT code gives the levels and the moments, and our own scripts find the band edges among them.", "caveats": ["Spin–orbit coupling, which is left out, may narrow this gap. In our tests on 266 insulators with bismuth, pooled over methods from PBE and r²SCAN to hybrids and G₀W₀, it took 0.45 eV off the gap in the median, and up to 1.7.", "The real crystal is cubic, with Pb and Bi mixed on one site. This is an ordered model of it."]}, "notes": ["The DFT code calculated the crystal as relaxed in r²SCAN, with no atom moved, in PBE0, which has 25% exact exchange at every range, with the rest of exchange and correlation from PBE."], "structure": {"cell": {"a": 10.427, "b": 14.722, "c": 9.016, "beta": 125.27}, "sites": [["Pb", "4a", 0, 0.0046, 0], ["Pb", "4a", 0.0809, 0.4289, 0.8598], ["Pb", "4a", 0.108, 0.2524, 0.2051], ["Bi", "4a", 0.3319, 0.168, 0.8545], ["P", "4a", 0.2502, 0.3702, 0.6072], ["P", "4a", 0.3135, 0.0618, 0.4823], ["P", "4a", 0.4455, 0.31, 0.2252], ["O", "4a", 0.0451, 0.1255, 0.6933], ["O", "4a", 0.079, 0.3448, 0.4468], ["O", "4a", 0.1569, 0.0768, 0.2985], ["O", "4a", 0.2546, 0.4041, 0.7708], ["O", "4a", 0.2697, 0.3339, 0.0995], ["O", "4a", 0.2885, 0.073, 0.6358], ["O", "4a", 0.305, 0.4453, 0.5376], ["O", "4a", 0.3518, 0.2837, 0.6595], ["O", "4a", 0.3727, 0.0374, -0.0003], ["O", "4a", 0.44, 0.127, 0.5103], ["O", "4a", 0.4686, 0.2116, 0.1837], ["O", "4a", 0.501, 0.3197, 0.4239]], "relaxed_in": "r²SCAN", "starting_structure": "a calculated one from the Materials Project"}, "values": {"band_gap_by_PBE0_in_eV": 5.8}, "notes_on_the_results": {"notes": ["Band gap (PBE0): 5.80 eV, indirect, from the zone-boundary point k = (1, 0, −0.5) to a point near k = (0.08, 0.5, 0.17). The least direct gap is 5.84 eV, at a point near k = (0.92, 0, −0.53). Spin–orbit coupling, which is left out, may narrow this gap. In our tests on 266 insulators with bismuth, pooled over methods from PBE and r²SCAN to hybrids and G₀W₀, it took 0.45 eV off the gap in the median, and up to 1.7. r²SCAN's own gap is 4.29 eV, and its least direct gap is 4.33 eV. Here k is in the reciprocal axes of the conventional cell."]}, "run_times": {"this_calculation": ["PBE0 single point with band energies (38 atoms, 2×2×2 k-mesh, bands at 2 k-points): 54 s on 16 vCPUs (Intel Xeon)."]}}